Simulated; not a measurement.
{"formula": "ZrFe2", "space_group": "P6_3/mmc", "property": "magnetocrystalline anisotropy and orbital moments", "method": {"name": "r²SCAN with spin–orbit coupling, in the projected form, by second variation, summed by tetrahedra, without the spins' canting", "program": "dft", "known_error": "On 20 ferromagnetic metals in our tests, given their measured structures and orders, it had the measured easy direction for 16 and the anisotropy constant within a factor of two for 10, but another order can reverse its sign. r²SCAN has no unique form for spins that can tilt. On 60 random magnets with small cells, in the DFT code but with smearing, older PAW data and coarser k-meshes, the spin–orbit part in its multicollinear form, which we trust less, differed from the projected form's by a median of 21%, and had the other sign for 6."}, "notes": ["The anisotropy is for 0 K, and includes the dipolar energy. We haven't tested the orbital moments against measurements.", "An element's sites are numbered as they come in the structure.", "The remaining notes are on the crystal's structure and ground state.", "r²SCAN can give a metal moments that are too large, or that the real one lacks, and can choose the wrong order."], "caution": "Some of these results are doubtful; see the notes after them.", "structure": {"cell": {"a": 5.027, "c": 16.43}, "sites": [["Zr", "4e", 0, 0, 0.0946], ["Zr", "4f", "1/3", "2/3", 0.1563], ["Fe", "4f", "1/3", "2/3", 0.6237], ["Fe", "6g", 0.5, 0, 0], ["Fe", "6h", 0.8334, 0.6668, 0.25]], "relaxed_in": "r²SCAN", "starting_structure": "a calculated one from the Materials Project"}, "values": {"anisotropy_constant_MJ_per_m3": -0.016, "anisotropy_energy_meV_per_magnetic_atom": -0.0023, "easy_plane_at_right_angles_to": "c", "direction_is_clear_of_the_k_point_error": false, "spin_magnetisation_T": 0.95, "orbital_moments_μB": {"spins along c": {"Zr1": -0.018, "Zr2": -0.018, "Fe1": 0.042, "Fe2": 0.044, "Fe3": 0.043}, "spins along a": {"Zr1": -0.017, "Zr2": -0.019, "Fe1": 0.044, "Fe2": 0.043, "Fe3": 0.044}}}, "measured": ["Measured on Fe2Zr (C15, Fd-3m): saturation moment per atom 1.07 μB (4.2 K).", "Measured on ZrFe2 (MgCu2 type, Fd-3m): saturation moment per atom 1.03 μB.", "Measured on ZrFe2 (C15, Fd-3m): saturation moment per atom 1.07 μB."], "ground_state": {"method": "r²SCAN", "program": "dft", "energy_above_hull_meV_per_atom": 0, "magnetic_order": "ferrimagnetic"}, "notes_on_the_results": {"notes": ["Spin–orbit coupling is added to the collinear state by second variation. In r²SCAN the spin moments within atomic spheres are Zr1 −0.71, Zr2 −0.73, Fe1 2.61, Fe2 2.54, Fe3 2.58 μB. The magnetic atoms are taken to be those of Fe1, Fe2 and Fe3.", "The spins come out lying in the plane at right angles to c. Along c they cost 0.0023 meV per magnetic atom more, so K = −0.0161 MJ/m³, to within about 0.0117 from the k-points and how they are summed. K is too near its error, so which direction is easier isn't settled.", "In meV per magnetic atom, the energy along a less that along c is made of −0.0060 from spin–orbit coupling in second variation with smearing, +0.0021 from removing the smearing and +0.0016 from the dipolar fields between the atoms (without a sample's shape). Half the change in each element's spin–orbit energy is Zr −0.0044, Fe −0.0015. That splits what two elements cause together equally between them, and would add up to the first part if second order were exact.", "Orbital moments are means over a site's atoms, projected on orthogonalised (Löwdin) atomic orbitals, in second variation, and positive where parallel to the atom's spin.", "The anisotropy field 2|K|/M would be 0.043 T, but no field, magnetic hardness or energy product is given as a value, since K's sign isn't settled.", "The dipolar part is summed over the spin density of the run without spin–orbit coupling. It leaves out each atom's field on itself, taking an atom to be all the points that lie nearest to it. With touching spheres as the atoms, it would be +0.0018 meV per magnetic atom, in place of +0.0016.", "In its projected form, r²SCAN sees the spin density only along the direction that is being tested, so a tilt of the spins away from that direction has no exchange field. Symmetry lets the spins cant when they lie along some of these directions. The projected form leaves out the energy of that canting, which can exceed the whole anisotropy, and reverse its sign.", "The finest k-mesh has 1,536 points. The directions' energies are summed on it by tetrahedra, which have no smearing but converge more slowly with the k-mesh. The density, the spin and orbital moments and the elements' shares have a Gaussian smearing of 0.1 eV. The PAW data and the cutoff, of 561 eV, are the defaults of the DFT code."]}, "run_times": {"this_property": ["r²SCAN single point (24 atoms, 192 k-points, spin-polarised): 66 s on 8 vCPUs (Intel Xeon).", "NumPy and SciPy, dipolar sum over the spin density: 19 s on 8 vCPUs (Intel Xeon).", "r²SCAN single point with force-theorem magnetic anisotropy, continued from the converged state (24 atoms, 192 k-points, 1,536-point k-mesh for the non-self-consistent bands, spin-polarised): 11 min on 8 vCPUs (Intel Xeon).", "Together these used 1.7 vCPU-hours."]}}